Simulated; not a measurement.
{"formula": "RbLi2(BH4)3", "space_group": "P6_222", "property": "Bader charges", "method": {"name": "r²SCAN, with Bader's analysis of the density", "program": "our DFT code", "known_error": "In our tests on over 100 crystals, our DFT code's and VASP's mean charges of an element differed by 0.01 e in the median, and by about 0.3 e at most, in perchlorates, where our DFT code's match a calculation with all the electrons."}, "notes": ["A Bader charge is not an oxidation state: in a salt it's usually smaller, and in an alloy it also counts how the atoms share the space.", "Our own script averages the atoms' charges, and gives any maximum of the density on a bond between two like atoms of a non-metal or metalloid to those atoms.", "The remaining notes are on the crystal's structure and ground state.", "The gap in r²SCAN is typically 20 to 30% too narrow, by our tests."], "values": {"mean_charges_e": {"Rb": 0.88, "Li": 0.91, "B": 1.78, "H": -0.67}, "mean_basin_volumes_Å3": {"Rb": 27.6, "Li": 3.6, "B": 3.9, "H": 11.0}}, "structure": {"cell": {"a": 7.314, "c": 11.61}, "sites": [["Rb", "3c", 0.5, 0, 0], ["Li", "6i", 0.1345, 0.269, 0], ["B", "3b", 0, 0, 0.5], ["B", "6f", 0.5, 0, 0.2946], ["H", "12k", 0.0395, 0.1524, 0.7739], ["H", "12k", 0.0769, 0.4226, 0.3091], ["H", "12k", 0.1403, 0.507, 0.9011]], "relaxed_in": "r²SCAN", "starting_structure": "a calculated one from the Materials Cloud three-dimensional crystals database, as copied in the data set Massive Atomic Diversity"}, "ground_state": {"method": "r²SCAN", "program": "our DFT code", "energy_above_hull_meV_per_atom": 7, "magnetic_order": "none"}, "run_times": {"this_property": ["Our DFT code, r²SCAN single point with Bader charges (54 atoms, 100 k-points): 14 s on 16 vCPUs (AMD EPYC)."]}}